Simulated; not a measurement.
{"formula": "BaBeAsH", "space_group": "P4/nmm", "property": "relaxed structure and formation energy", "method": {"name": "r²SCAN", "program": "dft", "known_error": "On compounds other than oxides and halides in our tests, it missed measured formation enthalpies by 0.06 eV per atom and volumes by 1.6% on average. Its competing phases and elements may have used any of our builds. Put on one zero, their energies agreed within 0.13 meV per atom in nine of ten, but about one magnetic run in fifty ended in another state."}, "notes": ["A learned potential took the relaxation's first steps, and DFT finished it. No distortion of lower symmetry was looked for, except any that an order of spins or orbitals brings, so the crystal may be unstable against one.", "The hull is built from a list of measured and predicted phases of these elements, in the same method. Most of those were relaxed by a learned potential and then loosely by DFT, which in a few left the potential's cell as it was.", "The formation energy leaves out zero-point energy, which matters with so much hydrogen.", "The formation energy is relative to bcc Ba, hcp Be, black As (not its usual form) and H₂ molecules.", "The gap in r²SCAN is typically 20 to 30% too narrow, by our tests."], "values": {"formation_energy_eV_per_atom": -0.729, "energy_above_hull_meV_per_atom": 102, "cohesive_energy_eV_per_atom": 3.49, "band_gap_eV": 1.24, "gap_is_direct": false, "least_direct_gap_eV": 1.26, "density_g_per_cm3": 4.77, "volume_Å3_per_atom": 19.32, "magnetic_order": "none", "dimensions_of_bonding": 3, "is_polar": false, "nearest_neighbours_Å": {"Be–As": 2.38, "Ba–H": 2.6}, "neighbours": {"Ba": "4 H at 2.60 Å and 4 As at 3.39 Å [BaH₄As₄ square antiprism]", "Be": "4 As at 2.38 Å [BeAs₄ tetrahedron, angles 107 to 115°]", "As": "4 Be at 2.38 Å and 4 Ba at 3.39 Å", "H": "4 Ba at 2.60 Å"}, "shortest_distances_of_other_pairs_Å": {"Be–Be": 2.85, "Ba–Be": 3.71}, "lowest_mixture_of_other_formulas": [{"formula": "BaBeH4", "space_group": "Pnma", "share_of_atoms": 0.375, "formation_energy_eV_per_atom": -0.528, "structure_is_by_analogy": true}, {"formula": "Ba2BeAs2", "space_group": "Ibam", "share_of_atoms": 0.312, "formation_energy_eV_per_atom": -1.096, "structure_is_by_analogy": true}, {"formula": "BaBe2As2", "space_group": "I4/mmm", "share_of_atoms": 0.312, "formation_energy_eV_per_atom": -0.779, "structure_is_from": "OQMD"}], "energy_above_that_mixture_meV_per_atom": 55}, "structure": {"origin_choice": 2, "cell": {"a": 4.024, "c": 9.548}, "sites": [["Ba", "2c", 0.25, 0.25, 0.3267], ["Be", "2a", 0.75, 0.25, 0], ["As", "2c", 0.25, 0.25, 0.867], ["H", "2b", 0.75, 0.25, 0.5]], "relaxed_in": "r²SCAN", "before_relaxation": {"source": "a calculated one, made by putting other elements into a structure from the Materials Project or the Crystallography Open Database and relaxing it with the learned potential PET-OMat", "space_group": "P4/nmm", "origin_choice": 2, "cell": {"a": 4.068, "c": 9.489}, "sites": [["Ba", "2c", 0.25, 0.25, 0.3278], ["Be", "2a", 0.75, 0.25, 0], ["As", "2c", 0.25, 0.25, 0.8669], ["H", "2b", 0.75, 0.25, 0.5]]}}, "notes_on_the_results": {"notes": ["Through its 4 As and 4 H, Ba shares faces with 4 Ba, edges with 4 Ba and 4 Be, and corners with 4 Ba and 8 Be. Through its 4 As, Be shares edges with 4 Ba and 4 Be, and corners with 8 Ba and 4 Be (Be–As–Be 115°).", "The crystal lies 102 meV per atom above another structure of this formula, one from our own calculations in space group P3m1. That structure has a formation energy of −0.831 eV per atom and 18.5 Å³ per atom, and is listed with 4 atoms in its primitive cell. On its own mesh of k-points, that structure's gap is 1.9 eV in r²SCAN.", "No moments survive from a start with parallel spins.", "The band gap is indirect, from Γ to Z. The least direct gap lies at Z."]}, "run_times": {"relaxation_and_ground_state": ["r²SCAN single point, 2 runs (8 atoms): 8 s (256 k-points) and 9 s (64 k-points, spin-polarised) on 4 vCPUs (Intel Xeon).", "r²SCAN relaxation (8 atoms, 64 k-points, 6 steps): 9 s on 4 vCPUs (Intel Xeon).", "r²SCAN single point with band energies, 2 runs (8 atoms, 64 k-points): 7 s (bands at 15 k-points) and 9 s (bands at 55 k-points) on 4 vCPUs (Intel Xeon).", "Together these used 2.8 vCPU-minutes."]}}